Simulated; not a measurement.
{"formula": "BaHfAu2Ga2", "space_group": "P-6m2", "property": "orbital make-up of the electronic states", "method": {"name": "r²SCAN, with Löwdin's projections of the states", "program": "our DFT code", "known_error": "In our tests on 61 crystals, our DFT code and VASP agreed within 0.05 eV on a centre and 1 point on a share nine times in ten, but another choice of orbitals often changes a share by 10 to 60% of itself, and typically moves a centre by 0.1 eV, or by 0.3 for an early metal's d and 0.7 for a metal's p."}, "notes": ["Our DFT code projects the states on free atoms' orbitals, made orthogonal by Löwdin's method, and our own script averages over energy, so counts and shares are approximate.", "A shell's centre is the mean energy of the middle 80% of its filled states, over all its element's atoms, and its marks are the means around their 10% and 90% points. Its count includes its share of the bonds, so a formally empty shell has one too.", "Energies are from the Fermi level, and states are counted down to −12 eV, or −17 for Ba 5p, Hf 5d, Ga 4s and Ga 4p. A shell may have gaps between its marks, so its centre is a mean and needn't be a level. Weight in a distant band can pull a mark far out, and the centre too.", "Densities of states are of both spins, and are converged to about 5%, except beside narrow peaks and in dips. Those at the Fermi level are averaged over about 0.1 eV, so beside a steep edge they take in its tail.", "The rest of the states lies in shells that aren't named, such as most elements' outer s, or in no orbital, as between the atoms. Most metals' empty p shells aren't projected on, so their neighbours' counts and shares take in part of that weight.", "The empty d shell of Ba is projected on for the shares, and not for the counts.", "The d shell of Ba is wide enough to take in part of the neighbours' states, so its weight at the Fermi level can be too high.", "These states are calculated without spin–orbit coupling, which would split Au 5d, Ba 5p and Hf 5d."], "structure": {"cell": {"a": 4.476, "c": 7.895}, "sites": [["Ba", "1a", 0, 0, 0], ["Hf", "1b", 0, 0, 0.5], ["Au", "2h", "1/3", "2/3", 0.3103], ["Ga", "2i", "2/3", "1/3", 0.3239]], "relaxed_in": "r²SCAN", "starting_structure": "a calculated one, made by putting other elements into a structure from the Materials Project or the Crystallography Open Database and relaxing it with the learned potential PET-OMat"}, "values": {"filled_shells": {"Ba 5p": {"electrons_per_atom": 6.0, "centre_eV": -14.05, "lower_mark_eV": -14.3, "upper_mark_eV": -13.7}, "Hf 5d": {"electrons_per_atom": 3.0, "centre_eV": -2.93, "lower_mark_eV": -7.1, "upper_mark_eV": -0.6}, "Au 5d": {"electrons_per_atom": 9.6, "centre_eV": -5.36, "lower_mark_eV": -6.3, "upper_mark_eV": -3.9}, "Ga 4s": {"electrons_per_atom": 1.3, "centre_eV": -6.82, "lower_mark_eV": -9.4, "upper_mark_eV": -2.5}, "Ga 4p": {"electrons_per_atom": 2.8, "centre_eV": -2.95, "lower_mark_eV": -7.1, "upper_mark_eV": -0.9}}, "states_at_the_fermi_level_per_eV_per_atom": 0.53, "mean_states_per_eV_per_atom_in_ranges_from_the_fermi_level": {"−1.5 to 0 eV": 0.48, "−0.3 to 0 eV": 0.31, "0 to 0.3 eV": 0.5, "0 to 1.5 eV": 0.61}, "shares_at_the_fermi_level_percent": {"Hf 5d": 35, "Ba 5d": 33, "Ga 4p": 9, "Au 5d": 3, "Ga 4s": 1, "the rest": 18}, "states_at_the_fermi_level_per_eV_per_atom_of_its_element": {"Ba 5d": 1.05, "Hf 5d": 1.14, "Au 5d": 0.048, "Ga 4s": 0.023, "Ga 4p": 0.15}}, "ground_state": {"method": "r²SCAN", "program": "our DFT code", "energy_above_hull_meV_per_atom": 0, "magnetic_order": "none"}, "notes_on_the_results": {"notes": ["Within 1.5 eV of the Fermi level the density of states, per eV and atom and averaged over about 0.1 eV, is highest (1.43) at +1.45 eV. Within 1.5 eV of the Fermi level it is lowest (0.12) at −0.35 eV."]}, "run_times": {"this_property": ["Our DFT code, r²SCAN single point with density of states, 2 runs (6 atoms, 405 k-points, 2,601-point k-mesh for the density of states): 58 to 59 s each on 4 vCPUs (AMD EPYC).", "Of these, the runs added for the analysis of the shells (methods run: r²SCAN) used 3.9 vCPU-minutes.", "Of these, the runs added for the analysis of the Fermi level (methods run: r²SCAN) used 3.9 vCPU-minutes.", "A calculation may also rest on runs that weren't added for it."]}}